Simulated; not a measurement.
{"formula": "CaNb2O6", "space_group": "Pbcn", "property": "an insulator's gap by GW with its levels iterated, and r²SCAN's screening held", "method": {"name": "evGW₀, starting from the crystal as relaxed in r²SCAN", "program": "VASP 6.6.1; our DFT code", "as_run": ["evGW₀, by VASP on top of our DFT code's G₀W₀, on the structure that r²SCAN relaxed in our DFT code, without spin–orbit coupling or phonons. The levels in G are iterated, while the orbitals and the screening stay r²SCAN's."], "by_quantity": ["band gap, least direct gap: evGW₀"], "in_general": "The quasiparticle levels are put back into the Green's function until they reproduce themselves, while the orbitals and the screening stay r²SCAN's. That suits s and p semiconductors, and fails where r²SCAN's bands are poor. Spin–orbit coupling and phonons are left out. On nine simple solids it missed measured gaps, with phonons' effect removed, by 0.1 eV on average and 0.4 at worst. Our DFT code calculates the first step and VASP the further cycles. Our own scripts extrapolate the first step in plane waves and k-points, add the cycles' change, and interpolate onto denser bands."}, "notes": ["evGW₀, by VASP on top of our DFT code's G₀W₀, on the structure that r²SCAN relaxed in our DFT code, without spin–orbit coupling or phonons. The levels in G are iterated, while the orbitals and the screening stay r²SCAN's."], "structure": {"cell": {"a": 15.001, "b": 5.784, "c": 5.218}, "sites": [["Ca", "4c", 0, 0.2221, 0.25], ["Nb", "8d", 0.1651, 0.3138, 0.7009], ["O", "8d", 0.0884, 0.0986, 0.5954], ["O", "8d", 0.0997, 0.4304, 0.9916], ["O", "8d", 0.243, 0.3599, 0.3766]], "relaxed_in": "r²SCAN", "starting_structure": "a measured one from the Crystallography Open Database"}, "values": {"band_gap_by_evGW₀_in_eV": 6.1, "least_direct_gap_by_evGW₀_in_eV": 6.2}, "notes_on_the_results": {"notes": ["Band gap by evGW₀: 6.10 eV, indirect, from a point near k = (0, 0, 0.32) to Γ. The least direct gap is 6.20 eV, at Γ. Other k-points, in another valley or along a flat band, lie so near an edge in energy that whether the gap is direct is too close to tell. Here k is in the reciprocal axes of the conventional cell.", "Between the two edge states r²SCAN gives a gap of 4.22 eV, one step of GW from it gives 5.79 and evGW₀ gives 6.10.", "One step keeps only the share Z of the correction, 0.76 at the top and 0.79 at the bottom, and iterating the levels restores part of the rest.", "Convergence: the first step is our DFT code's, extrapolated in its k-mesh and basis, with a remainder that is fitted to higher cutoffs in small cells. What the cycles add to it is VASP's, on 4 k-points with the screening cut off at 100 eV. The numerical error is about ±0.10 eV, its largest part from the first step's extrapolations."], "on_the_method": {"caveats": ["The numerical error is about ±0.10 eV, its largest part from the first step's extrapolations."], "uncertainty_of_the_calculation": {"band gap": "0.1 eV"}}}, "run_times": {"this_calculation": ["Our DFT code, G₀W₀@r²SCAN quasiparticle energies with their ground state, 3 runs (36 atoms): from 3.1 min (2 k-points, 1,250 bands, 105 eV screening cutoff) to 13 min (2 k-points, 2,323 bands, 165 eV screening cutoff) on 16 vCPUs, summing to 21 min.", "Our DFT code, G₀W₀@r²SCAN quasiparticle energies with their ground state, 2 runs (36 atoms): 15 min (18 k-points, 1,172 bands, 100 eV screening cutoff) and 24 min (2 k-points, 4,454 bands, 260 eV screening cutoff) on 60 vCPUs.", "Our DFT code, G₀W₀@r²SCAN quasiparticle energies with their ground state (36 atoms, 2 k-points, 1,172 bands, 100 eV screening cutoff): 5.5 min on 4 vCPUs (Intel Xeon).", "Our DFT code, r²SCAN single point with band energies, 2 runs (36 atoms, 24 k-points): 17 s (bands at 6 k-points) and 27 s (bands at 1 k-point) on 4 vCPUs (AMD EPYC)."]}}